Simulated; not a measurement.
{"formula": "C12H14BrNO2", "space_group": "P2_1", "property": "refractive index and optical absorption", "method": {"name": "r²SCAN+rVV10 by independent particles, moved to HSE06's gap, without excitons, local fields, phonons or spin–orbit coupling", "program": "dft", "known_error": "In our tests on three crystals of molecules or rare-gas atoms the refractive index was 6 to 9% too high, partly because their relaxed cells are denser than the measured ones."}, "notes": ["Local fields, which are strong in a molecule or a molecular ion, would lower the index most along its bonds, and can halve the birefringence, though they hardly changed a carbonate's.", "The onsets rest on HSE06's gap, which is too narrow in such crystals, and leave out excitons, which lower a real edge and so take back much of that error, or reverse it. In our two tests, that gap lay 0.3 and 0.4 eV above the measured edge of absorption.", "The remaining notes are on the crystal's structure and ground state.", "In a crystal of molecules, the gap in r²SCAN+rVV10 was typically 35 to 45% narrower than by G₀W₀ in our tests."], "structure": {"cell": {"a": 7.764, "b": 5.576, "c": 13.234, "beta": 101.19}, "sites": [["C", "2a", 0.0125, 0, 0.3904], ["C", "2a", 0.034, 0.9825, 0.2787], ["C", "2a", 0.1623, 0.1718, 0.255], ["C", "2a", 0.1906, 0.968, 0.4635], ["C", "2a", 0.2523, 0.9265, 0.887], ["C", "2a", 0.2749, 0.7145, 0.9431], ["C", "2a", 0.3248, 0.1404, 0.4382], ["C", "2a", 0.3363, 0.956, 0.8045], ["C", "2a", 0.3432, 0.1416, 0.3265], ["C", "2a", 0.3803, 0.5331, 0.9175], ["C", "2a", 0.4445, 0.7753, 0.7772], ["C", "2a", 0.4648, 0.563, 0.835], ["H", "2a", 0.0426, 0.6756, 0.5968], ["H", "2a", 0.0804, 0.3663, 0.592], ["H", "2a", 0.0927, 0.5049, 0.7731], ["H", "2a", 0.0833, 0.8035, 0.2645], ["H", "2a", 0.1121, 0.3515, 0.2661], ["H", "2a", 0.1831, 0.9911, 0.5445], ["H", "2a", 0.171, 0.0688, 0.908], ["H", "2a", 0.1788, 0.1599, 0.175], ["H", "2a", 0.2398, 0.7863, 0.4545], ["H", "2a", 0.3201, 0.1221, 0.7613], ["H", "2a", 0.3906, 0.9607, 0.3144], ["H", "2a", 0.4, 0.3697, 0.9624], ["H", "2a", 0.4525, 0.9185, 0.1819], ["H", "2a", 0.4949, 0.6013, 0.385], ["O", "2a", 0.4124, 0.2694, 0.5031], ["O", "2a", 0.4251, 0.5478, 0.3191], ["N", "2a", 0.4787, 0.3064, 0.3092], ["Br", "2a", 0.1671, 0.6708, 0.0589]], "relaxed_in": "r²SCAN+rVV10", "starting_structure": "a measured one from the Crystallography Open Database"}, "values": {"refractive_index_at_long_wavelengths": 1.73, "electronic_permittivity": 2.99, "refractive_index_at_589_nm": 1.76, "refractive_index_at_589_nm_by_polarisation": {"at 38° from a": 1.63, "along b": 1.74, "at 27° from c": 1.91}, "birefringence_at_long_wavelengths": 0.247, "birefringence_at_589_nm": 0.282, "abbe_number": 27, "onset_of_direct_absorption_at_1_per_μm_eV": 4.09, "onset_above_band_gap_eV": 0.12, "onset_of_direct_absorption_at_10_per_μm_eV": 4.64, "direct_absorption_at_589_nm_per_μm": 0, "efficiency_of_an_ideal_solar_cell_0.5_μm_thick_by_direct_absorption_percent": 0.0}, "ground_state": {"method": "r²SCAN+rVV10", "program": "dft", "energy_above_hull_meV_per_atom": 269, "magnetic_order": "none"}, "notes_on_the_results": {"notes": ["Every transition is moved up by 1.02 eV, which makes the least direct gap 3.97 eV, as in HSE06. That is also its band gap.", "The transition across r²SCAN+rVV10's least direct gap, at Γ, is forbidden or nearly so: its Kane energy 2|p|²/m is under 0.01 eV. The first transition at that point whose mean Kane energy is 1 eV or more lies 1.09 eV higher.", "The polarisations' onsets lie close together: their spread, from where one reaches 1 per μm to where all do, is 0.03 eV.", "Up to 11 eV, the mean ε₂, smoothed by 0.1 eV, has 5 peaks, of which the lowest in energy and the most prominent are 4.0 at 5.1 eV, 2.6 at 6.5 eV, 1.7 at 8.6 eV and 2.8 at 9.7 eV."]}, "run_times": {"this_property": ["HSE06 single point with band energies (60 atoms, 18 k-points, bands at 6 k-points): 41 s on 32 vCPUs (Intel Xeon).", "r²SCAN+rVV10 single point with independent-particle optics (60 atoms, 36 k-points, 18-point k-mesh for the optics, 226 bands, k·p interpolation between the k-points): 39 s on 16 vCPUs (Intel Xeon).", "r²SCAN+rVV10 single point with independent-particle optics (60 atoms, 36 k-points, 1 k-point for the optics, 83 empty bands): 47 s on 16 vCPUs (Intel Xeon).", "Together these used 45 vCPU-minutes."]}}